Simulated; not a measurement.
{"formula": "Mo2Se3S", "space_group": "P3m1", "property": "point defect", "of": {"defect": "S on Mo's site", "site": ["Mo", "1a", 0, 0, 0]}, "method": {"name": "DD-RSH-CAM supercell at one k-point, with the atoms held where r²SCAN+rVV10 left them after a search in PBEsol, and corrected for its size", "program": "VASP 6.6.1, with our DFT code for the band gap and the permittivities, and pydefect 0.10.1 for the correction", "known_error": "This sort of defect wasn't checked systematically, but donors' levels deeper than 0.1 eV were 0.4 eV from measured ones on average, and anion vacancies' 0.2 eV."}, "notes": ["Charges from +2 to −2 were calculated, in a supercell of 54 atoms whose images lie 9.8 Å apart. There, at one mean-value k-point, away from Γ, VASP relaxed 17 defect structures with PBEsol, and then, with r²SCAN+rVV10, the best at each charge that the defect held. A relaxation stops, often at its first step in the second functional, once it is predicted to gain under 4 meV more in the first or 8 meV in the second, and that gain is counted. One that runs out of steps may have up to 50 meV left. The size correction (after Kumagai and Oba) uses a static permittivity of 6.6 to 16.1 by axis. Of two sites it is on the one that is lowest at a charge of +2, by 0.71 eV in PBEsol. Its other charges were started only there, and on another site its levels may differ.", "VASP then ran DD-RSH-CAM on four of the defect's structures and on the perfect cell, with the atoms held. Those are the states that were stable in r²SCAN or might become so, and the hybrid hasn't tested any other charge. The valence-band top is the perfect cell's highest level, moved by r²SCAN's step from its k-point to the true top, and the gap of 1.2 eV is DD-RSH-CAM's by our DFT code. DD-RSH-CAM's share of exact exchange falls from 100% at short range to 8% at long range, which is the inverse of the crystal's electronic permittivity, and is half way between at 0.4 Å. Where a band edge is made of d levels whose shell isn't full, DD-RSH-CAM's gap can be far too wide: by 1 to 3 eV in the monoxides from MnO to NiO (Liu et al., 2020, J. Phys.: Condens. Matter 32, 015502). In our tests it is 0.7 eV too wide in TiO₂, whose shell is empty, and in LiCoO₂, whose cobalt has no moment, it is 6.5 eV where HSE06 gives 4.2.", "Only the nearest neighbours are listed, so longer bonds may be left out."], "caution": "Some of these results are doubtful; see the notes after them.", "structure": {"cell": {"a": 3.271, "c": 12.923}, "sites": [["Mo", "1a", 0, 0, 0], ["Mo", "1b", "1/3", "2/3", 0.4902], ["Se", "1a", 0, 0, 0.361], ["Se", "1a", 0, 0, 0.6193], ["Se", "1b", "1/3", "2/3", 0.8699], ["S", "1b", "1/3", "2/3", 0.117]], "relaxed_in": "r²SCAN+rVV10", "starting_structure": "a calculated one from the Open Quantum Materials Database"}, "values": {"host_band_gap_eV": 1.23, "stable_charges": [0, -1], "further_charges_may_be_stable": true, "transition_levels": [{"charges": "0/-1", "above_valence_band_eV": 0.72, "below_conduction_band_eV": 0.51}]}, "ground_state": {"method": "r²SCAN+rVV10", "program": "our DFT code", "energy_above_hull_meV_per_atom": 7, "magnetic_order": "none"}, "notes_on_the_results": {"notes": ["As the Fermi level rises through the gap, the defect's charge seems to go from 0 to −1. (0/−1) lies 0.72 eV above the valence-band top and 0.51 eV below the conduction-band bottom. No positive state was found to be stable in the gap (though the crossing (+1/0) lies only 0.04 eV inside the valence band).", "Counting from the valence-band top, the study from r²SCAN+rVV10's energies, in HSE06's gap of 1.2 eV, has (0/−1) at 0.71 eV. That puts (0/−1) 0.50 eV below HSE06's conduction-band bottom.", "At a charge of 0, it has 2 S at 2.32 Å, 2 Se at 2.44 Å and 2 Mo at 2.62 Å, where Mo had 3 S at 2.42 Å and 3 Se at 2.53 Å, and lies 0.9 Å off the site. At a charge of −1, with one unpaired electron and 64% of the atoms' spin on two Mo, it has 2 S at 2.32 Å, 2 Se at 2.45 Å and 2 Mo at 2.62 Å, where Mo had 3 S at 2.42 Å and 3 Se at 2.53 Å, and lies 0.9 Å off the site.", "The study in r²SCAN has these doubts, which the hybrid hasn't tested. A separate search, for the crystal's doping limits, found this defect lower, with a formation energy at the valence-band top of 3.32 eV at a charge of +1, though perhaps on another site. So a stable charge or a level may be missing or wrong here.", "The remaining notes are on the crystal's structure and ground state.", "At its size, the gap in r²SCAN+rVV10 is typically 20 to 40% too narrow, by our tests, and can be under half the real one."]}, "run_times": {"this_property": ["Our DFT code, r²SCAN DFPT permittivity and Born charges with their ground state (6 atoms, 225 k-points, 225-point k-mesh for the density and further k-points of its own for the field's response): 12 s on 16 vCPUs (AMD EPYC).", "Our DFT code, RPA@r²SCAN dielectric matrix at one q-point with its ground state (6 atoms, 9 k-points, 1,075 empty bands, 150 eV screening cutoff): 21 s on 16 vCPUs (AMD EPYC).", "Our DFT code, DD-RSH-CAM single point, 2 runs (6 atoms, 144 k-points): 37 to 49 s each on 16 vCPUs (AMD EPYC).", "Our DFT code, DD-RSH-CAM's screened stand-in single point with band energies (6 atoms, 144 k-points, bands at 2 k-points): 52 s on 16 vCPUs (AMD EPYC).", "Our DFT code, r²SCAN single point, 2 runs (6 atoms): 4 s (98 k-points) and 7 s (432 k-points) on 4 vCPUs (AMD EPYC).", "Our DFT code, r²SCAN single point with band energies, 3 runs (6 atoms, 225 k-points): from 5 s (bands at 12 k-points) to 13 s (bands at 123 k-points) on 4 vCPUs (AMD EPYC), summing to 27 s.", "Our DFT code, HSE06 single point with band energies (6 atoms, 144 k-points, bands at 2 k-points): 42 s on 16 vCPUs (AMD EPYC).", "Our DFT code, HSE06 single point (6 atoms, 144 k-points): 31 s on 16 vCPUs (AMD EPYC).", "Our DFT code, r²SCAN DFPT Γ-point phonons, permittivity and Born charges with their ground state (6 atoms, 225 k-points, 225-point k-mesh for the density and further k-points of its own for the field's response): 28 s on 16 vCPUs (AMD EPYC).", "pydefect, finite-size charge corrections, 17 runs: 2 to 3 s each on 4 vCPUs (AMD EPYC), summing to 41 s.", "Its runs, timed or not, include those on the perfect crystal, and the semilocal search for the defect's structures."]}}